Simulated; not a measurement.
{"formula": "CeIBrF", "space_group": "R3m", "property": "band gap", "method": {"name": "HSE06, without phonons or spin–orbit coupling", "program": "dft", "known_error": "We have no test on such magnets, and in our tests on 44 magnetic insulators of 3d metals HSE06 missed the measured gap by 0.7 eV on average."}, "notes": ["Whether the gap is direct is judged in the zone of the magnetic cell, which is 4 times as large as the crystal's primitive cell and folds its bands.", "Spin–orbit coupling, which is left out, splits a partly filled f shell, and may change this gap markedly.", "The remaining notes are on the crystal's structure and ground state.", "r²SCAN leaves the 4f electron of trivalent Ce at the Fermi level, which can make an insulator a metal. A partly filled 4f shell has several states in r²SCAN, and a calculation can end in one that is up to 0.1 eV per atom above the lowest.", "r²SCAN+rVV10 can choose the wrong magnetic order, or give one to a crystal that really has none."], "caution": "The crystal's structure or ground state is in some doubt; see the notes after the results.", "values": {"band_gap_eV": 3.92, "gap_type": "indirect", "least_direct_gap_eV": 3.96, "band_gap_with_spin_orbit_eV": null}, "structure": {"cell": {"a": 4.201, "c": 22.282}, "sites": [["Ce", "3a", 0, 0, 0], ["I", "3a", 0, 0, 0.233], ["Br", "3a", 0, 0, 0.4197], ["F", "3a", 0, 0, 0.6669]], "relaxed_in": "r²SCAN+rVV10", "starting_structure": "a calculated one from the Alexandria database"}, "ground_state": {"method": "r²SCAN+rVV10", "program": "dft", "energy_above_hull_meV_per_atom": 0, "band_gap_eV": 1.05, "band_gap_with_spin_orbit_eV": 0.96, "magnetic_order": "antiferromagnetic", "kind_of_order_is_decided_in_this_method": false}, "notes_on_the_results": {"notes": ["HSE06 with spin–orbit coupling isn't set up here for magnets. The change that the coupling makes in r²SCAN+rVV10 would leave a gap of 3.84 eV, but what it does to this partly filled shell there needn't hold in HSE06.", "The remaining notes are on the crystal's structure and ground state.", "The magnetic order is undecided, since the states that were compared may fill their orbitals differently."]}, "run_times": {"this_property": ["HSE06 single point with band energies, with its SCF unconverged (16 atoms, 20 k-points, bands at 6 k-points, spin-polarised): 2.8 min on 16 vCPUs (Intel Xeon).", "HSE06 single point with band energies (16 atoms, 20 k-points, bands at 6 k-points, spin-polarised): 49 min on 16 vCPUs (Intel Xeon).", "Together these used 14 vCPU-hours."]}}